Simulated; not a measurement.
{"subject": "Diffusion of one V adatom on bare GaN(10-10)", "series": ["Adatoms on bare GaN(10-10), in which the adatom changes", "V adatoms on bare faces of compounds and semiconductors, in which the substrate changes"], "substrate": "The cell has Ga₄₈N₄₈ and one adatom, in 10.85 × 10.35 Å at 118°, and is 24.6 Å high. The slab was cut from the bulk crystal, with 4 bilayers and a bare, relaxed back. The lowest 2 are held. Its lattice constants are r²SCAN+rVV10's. The clean slab was relaxed in each semilocal method, also from one random shake, which found nothing lower by over 0.02 eV.", "method": {"r²SCAN+rVV10": "Plane-wave PAW in the DFT code, with a cutoff of 510 eV (the middle of a smooth one), 2 × 2 k-points centred on Γ, Gaussian smearing of 0.01 eV extrapolated to zero, and a dipole correction. Spin is collinear, with a free moment. Each site and saddle is converged to 0.03 eV/Å on DFT's own forces, and each saddle's DFT curvature along its path is negative or nearly zero, unless a doubt says otherwise. Forces had an SCF tolerance of 1e-6 eV an atom, which is looser than the default. Each energy had the default, and the program's search for lower electronic states.", "rev-vdW-DF2": "Converged in the same way in the same cell, with a cutoff of 510 eV. Its points began at r²SCAN+rVV10's, and it had no search of its own for other sites or paths.", "PBEsol": "Converged in the same way in the same cell, with a cutoff of 510 eV. Its points began at r²SCAN+rVV10's, and it had no search of its own for other sites or paths.", "HSE06+D3(BJ)": "Single points on r²SCAN+rVV10's structures, at 510 eV, with the search for lower electronic states. D3 has its published weights, under which its coefficients can jump along a path, so the barriers are HSE06's without it. Only each route's highest saddle was repeated.", "search": "The learned potential PET-OMat-S v1.0.0, corrected to this case's 109 r²SCAN+rVV10 points, proposed the structures. From 18 unlike places it found 6 sites and traced 14 paths between sites. Exchange with the surface's atoms isn't covered. Every energy here is DFT's, but which sites a saddle joins, and the stability of each point in other directions, rest on that corrected potential. Its last rounds also let routes stop at minima beneath the surface that lie above the lowest site, and those then count among its sites.", "left_out": "The energies have no zero-point or thermal part, and no spin–orbit coupling. The cell is neutral, and the surface has no defects but those named."}, "known_errors": ["Against 87 measured barriers on flat faces, mostly of metals, r²SCAN+rVV10's median error is 26% (0.08 eV), more often too high than too low, which misses our mark of 20%. Between cases that share an adatom or a substrate and differ by over 0.1 eV, it has the right order in 169 of 186 pairs, with a mean error of 47% of the mean difference. The measurements have errors too, and those of different laboratories sometimes differ severalfold. Only 9 of them aren't on metals (Ge(001), Si(001), TiO2(110), graphene), and there the median error is 31% (0.09 eV), or 26% in PBEsol.", "Against 26 measured adsorption energies of metal atoms, nearly all on metals, r²SCAN+rVV10's median error is 26% (0.53 eV; always guessing the measured median gives 15%), and it binds too strongly in 21. That misses our mark of 10%.", "A harder search from other starts, begun on another potential, was made for 19 random cases of this sort (4 slower ones, on the less symmetric faces above all, had not ended, and may do worse). It changed 1 of 18 barriers by over 0.03 eV (+0.12 eV), and 3 more had a value in only one of the searches. Rearranged structures are only met by chance, and it met one over 0.1 eV below the usual search's lowest in 4 of those cases. In one its lowest site was 0.1 eV (3%) lower.", "Thicker or wider slabs of this sort weren't tried with an adatom."], "meanings": "An adsorption energy is from the clean slab and the free atom, and is negative where the atom binds. A barrier for hopping is the highest saddle on the lowest route that was found from the adatom's lowest site to a copy of it, less that site's energy. A structure counts as rearranged, and not as a site, if an atom of the slab has left its place, or if the adatom lies over 2 Å below where it would touch the slab from above (by covalent radii).", "doubts": ["Some of these results are doubtful; see the notes after them."], "energies_eV": {"barrier for hopping, in the easiest direction": {"r²SCAN+rVV10": 0.58, "rev-vdW-DF2": 0.809, "PBEsol": 0.883, "HSE06": 0.359}, "barrier for hopping, in any other direction": {"r²SCAN+rVV10": 2.051, "rev-vdW-DF2": 2.488, "PBEsol": 2.546, "HSE06": 1.867}, "adsorption energy": {"r²SCAN+rVV10": -3.54, "rev-vdW-DF2": -3.893, "PBEsol": -3.938, "HSE06+D3(BJ)": -3.233}, "adsorption energy in the rearranged structure": {"r²SCAN+rVV10": -4.889}}, "agreement_between_methods": ["The barrier for hopping spans 0.524 eV among these 4 methods, or 80% of their mean size.", "The adsorption energy spans 0.705 eV among these 4 methods, or 19% of their mean size.", "They agree on the sign of each energy that more than one of them gives."], "rates_per_second": {"about": "At 25, 100, 250 and 400 °C, for crossing one copy of that saddle from the site that its barrier counts from, by transition-state theory with no tunnelling or recrossing. Every method takes r²SCAN+rVV10's prefactors, which treat the adatom alone, on a held slab, as a quantum harmonic oscillator. The prefactors haven't been checked against measurements, and an error of 0.1 eV in a barrier changes a rate 49-fold at 25 °C and 5.6-fold at 400 °C.", "hopping, in the easiest direction": {"prefactor": "9.6e12, 9.3e12, 9.1e12, 9.0e12 (from vibrations of 5.1, 6.2 and 7.3 THz at the site, and 4.4 and 5.9 THz across the saddle)", "r²SCAN+rVV10": "1.5e3, 1.4e5, 2.4e7, 4.1e8", "rev-vdW-DF2": "2.0e-1, 1.1e2, 1.5e5, 7.9e6", "PBEsol": "1.1e-2, 1.1e1, 2.8e4, 2.2e6", "HSE06": "8.2e6, 1.3e8, 3.2e9, 1.9e10", "fastest_over_slowest": "7.2e8, 1.2e7, 1.1e5, 8.4e3"}, "hopping, in any other direction": {"prefactor": "2.2e13, 2.1e13, 2.1e13, 2.0e13 (from vibrations of 5.1, 6.2 and 7.3 THz at the site, and 2.7 and 4.2 THz across the saddle)", "r²SCAN+rVV10": "4.7e-22, 4.2e-15, 3.6e-7, 9.0e-3", "rev-vdW-DF2": "1.9e-29, 5.3e-21, 2.2e-11, 4.8e-6", "PBEsol": "2.0e-30, 8.7e-22, 6.1e-12, 1.8e-6", "HSE06": "6.1e-19, 1.3e-12, 2.1e-5, 2.1e-1", "fastest_over_slowest": "3.0e11, 1.5e9, 3.5e6, 1.2e5"}}, "routes_in_r²SCAN+rVV10": {"barrier for hopping, in the easiest direction": "The route runs along [1-210]. On the corrected potential the route has 4 moves, of 1.2, 1.4, 1.4 and 1.2 Å, and advances by (-2.8, -1.5) Å.", "barrier for hopping, in any other direction": "The route runs across [1-210]. On the corrected potential the route has 2 moves, of 1.2 and 4.0 Å, and advances by (-2.5, 4.5) Å."}, "sites_and_saddles_in_r²SCAN+rVV10": {"lowest site": {"nearest_neighbours_A": "1 N at 1.97, 1 N at 2.08, 1 Ga at 2.53, 1 Ga at 2.60, 1 Ga at 2.72", "height_over_the_clean_slab's_outermost_atom_A": 1.39, "most_displaced_atom_of_the_slab": "Ga, by 0.47 Å", "adatom's_Bader_charge_e": 0.96, "adatom's_Hirshfeld_moment_muB": 2.78, "cell's_moment_muB": 3.0, "highest_filled_and_lowest_empty_level_at_the_sampled_k_points_from_the_vacuum_eV": {"r²SCAN+rVV10": [-4.31, -3.5], "HSE06+D3(BJ)": [-4.5, -3.0]}, "atoms_around_the_adatom_A": "V 0.00 0.00 0.00; N 1.05 1.00 -1.34; N -1.52 -0.48 -1.33; Ga 2.06 -0.81 -1.22; Ga -0.54 0.81 -2.41; Ga -0.64 -2.18 -1.50; N 1.04 -2.07 -2.37; N -1.48 2.49 -2.33; Ga 2.25 2.25 -2.16; Ga -3.28 -0.74 -2.14"}, "saddle of the hop in the easiest direction": {"energy_over_the_lowest_site_eV": 0.58, "nearest_neighbours_A": "1 N at 1.96, 1 Ga at 2.65, 1 Ga at 2.79", "height_over_the_clean_slab's_outermost_atom_A": 1.6, "most_displaced_atom_of_the_slab": "Ga, by 0.53 Å", "adatom's_Bader_charge_e": 0.87, "adatom's_Hirshfeld_moment_muB": 2.99, "cell's_moment_muB": 3.0, "highest_filled_and_lowest_empty_level_at_the_sampled_k_points_from_the_vacuum_eV": {"r²SCAN+rVV10": [-4.26, -3.34], "HSE06+D3(BJ)": [-4.37, -2.71]}, "adatom's_rough_share_of_the_motion_along_the_path": 0.89, "atoms_around_the_adatom_A": "V 0.00 0.00 0.00; N 0.97 -0.65 -1.57; Ga -0.59 2.22 -1.33; Ga -0.77 -0.83 -2.55; N -1.64 0.87 -2.53; N -1.77 -2.10 -1.54; Ga 2.09 0.74 -2.43; Ga 1.87 -2.26 -1.85; N 1.13 2.39 -2.47; Ga -3.40 0.83 -1.87; N 3.77 0.88 -1.58"}, "saddle of the hop in another direction": {"energy_over_the_lowest_site_eV": 2.051, "nearest_neighbours_A": "1 Ga at 2.70, 1 Ga at 2.71", "height_over_the_clean_slab's_outermost_atom_A": 2.0, "most_displaced_atom_of_the_slab": "Ga, by 0.11 Å", "adatom's_Bader_charge_e": 0.54, "adatom's_Hirshfeld_moment_muB": 4.06, "cell's_moment_muB": 5.0, "highest_filled_and_lowest_empty_level_at_the_sampled_k_points_from_the_vacuum_eV": {"r²SCAN+rVV10": [-4.46, -3.31], "HSE06+D3(BJ)": [-4.58, -2.96]}, "adatom's_rough_share_of_the_motion_along_the_path": 0.95, "atoms_around_the_adatom_A": "V 0.00 0.00 0.00; Ga 1.21 1.10 -2.15; Ga -1.60 -0.43 -2.15; N 0.17 -0.34 -2.93; N 0.32 2.70 -2.00; N -2.45 1.19 -2.00; Ga 1.10 -2.04 -2.83; N 2.78 -1.83 -1.98; N 0.01 -3.34 -1.98; Ga -1.36 2.49 -2.82"}, "other site 1": {"energy_over_the_lowest_site_eV": 0.394, "nearest_neighbours_A": "1 N at 2.05, 1 N at 2.24, 1 Ga at 2.52, 1 Ga at 2.88", "height_over_the_clean_slab's_outermost_atom_A": 1.39, "most_displaced_atom_of_the_slab": "Ga, by 0.57 Å", "adatom's_Bader_charge_e": 0.96, "adatom's_Hirshfeld_moment_muB": 2.98, "cell's_moment_muB": 3.0, "highest_filled_and_lowest_empty_level_at_the_sampled_k_points_from_the_vacuum_eV": {"r²SCAN+rVV10": [-4.22, -3.41]}, "atoms_around_the_adatom_A": "V 0.00 0.00 0.00; N 1.52 -0.14 -1.37; N -1.09 -1.49 -1.27; Ga -0.12 -0.30 -2.50; Ga -0.02 2.66 -1.11; N -1.03 1.37 -2.39; Ga 2.46 -1.72 -1.64; Ga -2.75 1.34 -1.61; Ga -0.32 -3.17 -1.61; Ga 2.68 1.24 -2.16; Ga -2.87 -1.81 -2.13; N 1.73 2.90 -2.21; N 1.45 -3.17 -2.28"}, "rearranged structure": {"energy_over_the_lowest_site_eV": -1.349, "place": "beneath the surface", "nearest_neighbours_A": "1 N at 1.78, 1 N at 1.83, 1 N at 1.97, 1 N at 1.98", "height_over_the_clean_slab's_outermost_atom_A": -0.84, "most_displaced_atom_of_the_slab": "Ga, by 3.40 Å, with its neighbours 1 N at 2.09, 1 Ga at 2.61, 1 Ga at 3.27, 1 V at 3.42 Å", "adatom's_Bader_charge_e": 1.85, "adatom's_Hirshfeld_moment_muB": 0.97, "cell's_moment_muB": 1.0, "highest_filled_and_lowest_empty_level_at_the_sampled_k_points_from_the_vacuum_eV": {"r²SCAN+rVV10": [-4.53, -4.07]}, "atoms_around_the_adatom_A": "V 0.00 0.00 0.00; N 1.57 0.32 0.77; N -1.08 -1.26 0.77; N -0.95 1.73 -0.03; N 0.27 -0.51 -1.89; Ga -0.21 -2.88 0.61; Ga 1.23 -2.21 -1.89; N 1.54 -2.77 -0.03; Ga 2.77 1.57 -0.04; Ga -2.84 -1.47 0.02; Ga 1.36 0.81 -2.79; Ga -1.44 -0.71 -2.79; Ga 0.05 3.22 0.60; Ga -2.75 1.72 0.60; Ga -1.28 2.35 -1.94; Ga 2.66 -1.57 1.18; Ga 1.89 0.30 2.84; N 3.05 1.01 -1.90; N -2.53 -2.01 -1.89; N 1.84 3.27 -0.04; N -3.75 0.24 -0.02; N 0.43 2.53 -2.80; N -2.37 1.01 -2.80"}}, "clean_surface": {"band_edges_on_a_Γ_centred_2x2_mesh_from_the_vacuum_eV": {"r²SCAN+rVV10": [-5.87, -3.9], "HSE06+D3(BJ)": [-6.27, -3.46]}, "the_same_at_the_k_points_of_the_adatom's_runs,_which_can_miss_the_edges": {"r²SCAN+rVV10": [-5.87, -3.91], "HSE06+D3(BJ)": [-6.27, -3.46]}}, "free_atom": {"moment_muB": {"r²SCAN+rVV10": 5.0, "rev-vdW-DF2": 5.0, "PBEsol": 5.0, "HSE06+D3(BJ)": 5.0}, "has_fractional_occupations_in": ["rev-vdW-DF2", "PBEsol"], "note": "Each is that method's lowest state, while the real atom has 3 unpaired electrons (by ASE's table)."}, "notes_on_the_results": {"doubts": ["r²SCAN+rVV10 converged on a lower minimum than the one given, which the search's last paths don't include, so it may have missed a lower site.", "The search met a structure in which the atom has gone beneath the surface, or displaced or reacted with its atoms, and which is 1.35 eV lower in r²SCAN+rVV10. So any barriers are those of a metastable adatom, and the barrier to that structure, which wasn't calculated, may be lower.", "In rev-vdW-DF2 and PBEsol the spin differs between a site and its saddle. The barrier assumes that it changes freely, and a crossing of the two states elsewhere on the path could lie higher.", "In r²SCAN+rVV10, rev-vdW-DF2, PBEsol and HSE06+D3(BJ) the spin differs between a site and its saddle. The barrier assumes that it changes freely, and a crossing of the two states elsewhere on the path could lie higher.", "The methods give the adatom unlike spins at its lowest site, with 2.8 μB in r²SCAN+rVV10, 1.1 μB in rev-vdW-DF2, 1.1 μB in PBEsol and 2.9 μB in HSE06+D3(BJ)."]}, "run_times": ["r²SCAN+rVV10 relaxation of a clean slab (96 atoms): 100 s on 16 vCPUs (AMD EPYC).", "search for sites and paths on the learned potential PET-OMat-S v1.0.0 (97 atoms): 505 s on 8 vCPUs (AMD EPYC).", "r²SCAN+rVV10 single points that steer the search in the DFT code, 10 runs (97 atoms): 15 to 31 s each on one H100.", "search for sites and paths on the learned potential PET-OMat-S v1.0.0, corrected to the DFT points so far (97 atoms): 586 s on 16 vCPUs (AMD EPYC).", "search for sites and paths on the learned potential PET-OMat-S v1.0.0, corrected to the DFT points so far, 8 runs (97 atoms): 330 to 500 s each on 8 vCPUs (AMD EPYC, Intel Xeon).", "r²SCAN+rVV10 points that settle a minimum, and its search for lower states, in the DFT code, 6 runs (97 atoms): 33 to 72 s each on one H100.", "r²SCAN+rVV10 points that settle a saddle, and its search for lower states, in the DFT code, 7 runs (97 atoms): 51 to 300 s each on one H100.", "r²SCAN+rVV10 single point of a clean slab, with the search for lower states, in the DFT code (96 atoms): 75 s on 16 vCPUs (AMD EPYC).", "r²SCAN+rVV10 states of a free atom in the DFT code (1 atoms): 96 s on 8 vCPUs (AMD EPYC).", "r²SCAN+rVV10 single point of a clean slab, for its band edges, in the DFT code (96 atoms): 11 s on one H200.", "r²SCAN+rVV10 single points for the adatom's vibrations in the DFT code, 3 runs (97 atoms): 27 to 44 s each on one H100.", "rev-vdW-DF2 relaxation of a clean slab, 2 runs (96 atoms): 28 to 140 s each on 16 vCPUs (AMD EPYC).", "rev-vdW-DF2 single point of a clean slab, with the search for lower states, in the DFT code (96 atoms): 91 s on 16 vCPUs (AMD EPYC).", "rev-vdW-DF2 states of a free atom in the DFT code (1 atoms): 82 s on 8 vCPUs (AMD EPYC).", "rev-vdW-DF2 points that settle a minimum, and its search for lower states, in the DFT code (97 atoms): 47 s on one H100.", "rev-vdW-DF2 points that settle a saddle, and its search for lower states, in the DFT code, 3 runs (97 atoms): 38 to 103 s each on one H100.", "PBEsol relaxation of a clean slab, 2 runs (96 atoms): 22 to 100 s each on 16 vCPUs (AMD EPYC).", "PBEsol single point of a clean slab, with the search for lower states, in the DFT code (96 atoms): 62 s on 16 vCPUs (AMD EPYC).", "PBEsol states of a free atom in the DFT code (1 atoms): 27 s on 8 vCPUs (AMD EPYC).", "PBEsol points that settle a minimum, and its search for lower states, in the DFT code (97 atoms): 51 s on one H100.", "PBEsol points that settle a saddle, and its search for lower states, in the DFT code, 3 runs (97 atoms): 39 to 117 s each on one H100.", "HSE06+D3(BJ) single point of a clean slab, with the search for lower states, in the DFT code (96 atoms): 38 s on one H200.", "HSE06+D3(BJ) states of a free atom in the DFT code (1 atoms): 191 s on 8 vCPUs (Intel Xeon).", "HSE06+D3(BJ) single point of a clean slab, for its band edges, in the DFT code (96 atoms): 11 s on one H200.", "HSE06+D3(BJ) single points, with the search for lower states, in the DFT code (97 atoms): 219 s on one H100."]}